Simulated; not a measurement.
{"formula": "Ba2ZnAl4Si3", "space_group": "P-4m2", "property": "plasma frequency and Fermi velocity", "method": {"name": "r²SCAN", "program": "The DFT code and BoltzTraP2 26.3.1", "known_error": "In our tests on 28 metals, its plasma frequencies missed the measured ones by 13% in the median and were mostly too high, most of all in the magnets Fe and FeSn, at 1.7 and 2.6 times the measured."}, "notes": ["BoltzTraP2 interpolated the bands from 105 irreducible k-points. The sums over the Fermi surface are at 300 K, without spin–orbit coupling. The plasma frequency is Drude's, unscreened. All electrons are taken to have one mean free path λ, which isn't calculated. Correlations that make electrons heavier are left out."], "structure": {"cell": {"a": 4.596, "c": 10.339}, "sites": [["Ba", "2g", 0, 0.5, 0.243], ["Zn", "1a", 0, 0, 0], ["Al", "1c", 0.5, 0.5, 0.5], ["Al", "1d", 0, 0, 0.5], ["Al", "2g", 0, 0.5, 0.878], ["Si", "1b", 0.5, 0.5, 0], ["Si", "2g", 0, 0.5, 0.6216]], "relaxed_in": "r²SCAN", "starting_structure": "a calculated one from the Alexandria database"}, "values": {"plasma_frequency_eV": 4.49, "rms_fermi_velocity_1e5_m_per_s": 8.31, "resistivity_times_mean_free_path_1e-16_ohm_m2": 22.2, "lowest_plasma_frequency_eV": 1.19, "highest_plasma_frequency_eV": 5.43, "resistivity_times_mean_free_path_along_best_axis_1e-16_ohm_m2": 15.4, "resistivity_times_mean_free_path_along_worst_axis_1e-16_ohm_m2": 181}, "ground_state": {"method": "r²SCAN", "program": "dft", "energy_above_hull_meV_per_atom": 73, "magnetic_order": "none"}, "notes_on_the_results": {"notes": ["The plasma frequency is 5.43 eV in the ab plane and 1.19 along c, with a root mean square of 4.49. On their own k-mesh, these sums have 0.24 states per eV and atom at the Fermi level.", "The resistivity times λ is 15.4 × 10⁻¹⁶ Ω m² in the ab plane and 181 along c, with a harmonic mean of 22.2."]}, "run_times": {"this_property": ["r²SCAN single point with band energies (10 atoms, 196 k-points, bands at 50 k-points): 15 s on 4 vCPUs (AMD EPYC).", "r²SCAN single point with band energies, 2 runs (10 atoms, 196 k-points): 6 s (bands at 105 k-points) and 14 s (bands at 320 k-points) on 16 vCPUs (AMD EPYC).", "BoltzTraP2, band interpolation and Boltzmann transport, 2 runs (10 atoms, 4 bands): 8 s (50 irreducible k-points) and 8 s (105 irreducible k-points) on 4 vCPUs (Intel Xeon).", "Together these used 7.4 vCPU-minutes."]}}